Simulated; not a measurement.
{"formula": "CdSe", "space_group": "P6_3mc", "property": "a dopant's or impurity's charge states, levels and formation energy", "of": {"defect": "Sb on Cd's site"}, "series": ["Guests on Cd's site in CdSe (P6_3mc)", "Sb on Cd's site in different crystals"], "results": {"r²SCAN+rVV10": {"method": {"name": "r²SCAN+rVV10 supercell at one k-point, searched from several starting structures in PBEsol, corrected for its size, and set against HSE06's band edges, with the energies of the states that are stable or nearly so from a larger supercell of 96 atoms at four k-points", "program": "VASP 6.6.1 for the supercells and the alignment of the band edges, and our DFT code for the host's permittivities, gap in HSE06 and competing phases, with our own scripts for the search, the relaxations and the size correction", "known_error": "As it's run here, against 16 measured levels of s and p elements on a site (12 in Si or Ge), this method was 0.09 eV off on average, or 7% of the gap (34% at worst), where guessing mid-gap is 31% off. That passed our mark. It gave no value for 2 more. The tests of the method as it's run here weren't blind: the calculation, and our rules for which values count, were refined after results on those cases had been seen, though nothing was fitted to them. Formation energies were checked only for 8 interstitial 3d metals in Si, and were 0.43 eV (16%) from measured ones on average, and mostly too low.", "formation_energies": "They are VASP's, all raised by 0.02 eV, which is our DFT code's difference from it on single points at a charge of +1, each with its own elements. That is because VASP's PAW files here are lighter."}, "values": {"host_band_gap_in_HSE06_eV": 1.58, "stable_charges": [2, 1, 0], "further_charges_may_be_stable": true, "transition_levels": [{"charges": "+2/+1", "above_valence_band_eV": 0.18, "below_conduction_band_eV": 1.41}, {"charges": "+1/0", "rests_on": "a hydrogen-like model with r²SCAN's band mass", "above_valence_band_eV": 1.57, "below_conduction_band_eV": 0.02, "kind": "shallow donor"}], "formation_energy_with_fermi_level_at_valence_band_top_eV": {"+3": 0.07, "+2": -0.17, "+1": 0.01, "0": 1.58}, "formation_energy_with_fermi_level_in_mid_gap_eV": 0.8, "growth_for_these_energies": {"favours_the_defect": "most", "chemical_potentials_from_elements_at_0_K_eV": {"Sb": 0.0, "Cd": -0.97}, "in_equilibrium_with": ["elemental Sb", "solid Sb₂Se₃ from the Materials Project"]}, "unpaired_electrons": {"+2": 1, "+1": 0}}, "bader_charges": {"method": "Bader's partition of r²SCAN+rVV10's density in our DFT code, on VASP's structures and spins, in units of e. They are usually much smaller than formal charges.", "by_the_cell's_charge": {"+2": {"guest": 1.1, "atom_that_it_replaces": 0.82, "nearest_neighbours": [{"element": "Se", "count": 4, "mean_charge": -0.68, "in_the_perfect_crystal": -0.82}]}, "+1": {"guest": 1.03, "atom_that_it_replaces": 0.82, "nearest_neighbours": [{"element": "Se", "count": 4, "mean_charge": -0.76, "in_the_perfect_crystal": -0.82}]}}}, "second_code": {"method": "Our DFT code repeated the stable states in r²SCAN+rVV10 as single points on VASP's structures and spins, with its own PAW files and its own energies of the elements. It then searched each for a lower electronic state, with the spin free and the atoms held. The structures, the band edges, any change in a larger supercell and any hydrogen-like estimate are taken from the first calculation, so those aren't checked.", "levels_above_valence_band": {"(+2/+1)": {"VASP_eV": 0.18, "dft_eV": 0.2, "difference_as_percent_of_the_gap": 1.1}}, "formation_energy_from_the_elements_in_mid_gap": {"VASP_eV": 1.75, "dft_eV": 1.77, "difference_as_percent": 1.0}, "search_by_charge": {"+2": "It found no state more than 0.05 eV lower.", "+1": "It found no state more than 0.05 eV lower."}}, "g0w0": {"method": "Our DFT code ran G₀W₀ from r²SCAN, without spin–orbit coupling, on the host's own cell, with a k-mesh of 4×4×3, and on the defect's closed shells, with the supercell's 48 sites and one k-point. A closed shell's quasiparticle gives the level with the atoms held, and our own code corrects that for the cell's size, taking its charge as a point. VASP's energy of the relaxation that follows is added where an electron leaves, and subtracted where one arrives. A level that takes several electrons at once is the mean of its steps. These levels weren't converged in the cell's size or checked against measurements, and a d or f level can depend strongly on the functional from which G₀W₀ starts.", "host's_gap_eV": 1.81, "levels": {"(+2/+1)": {"r²SCAN+rVV10's_level_as_percent_of_HSE06's_gap": 11, "G₀W₀'s_level_above_its_valence_band_eV": 0.32, "as_percent_of_its_gap": 18, "steps": [{"from_charge": 1, "to_charge": 2, "G₀W₀'s_level_with_the_atoms_held_eV": 0.05, "r²SCAN+rVV10's_relaxation_energy_eV": 0.3, "change_in_a_larger_supercell_eV": -0.02}]}}}}, "HSE06": {"method": {"name": "HSE06 supercell at one k-point, with the atoms relaxed from where r²SCAN+rVV10 left them after a search in PBEsol, and corrected for its size, with r²SCAN+rVV10's changes of energy in a larger supercell of 96 atoms at four k-points", "program": "Our DFT code, after the semilocal runs in VASP 6.6.1, with our own scripts for the search, the relaxations and the size correction", "known_error": "As it's run here, against 18 measured levels of s and p elements on a site (13 in Si or Ge), this method was 0.08 eV off on average, or 9% of the gap (36% at worst), and mostly too high, where guessing mid-gap is 32% off. That passed our mark. The tests of the method as it's run here weren't blind: the calculation, and our rules for which values count, were refined after results on those cases had been seen, though nothing was fitted to them."}, "values": {"host_band_gap_eV": 1.58, "stable_charges": [2, 1, 0], "further_charges_may_be_stable": true, "transition_levels": [{"charges": "+2/+1", "above_valence_band_eV": 0.25, "below_conduction_band_eV": 1.33}, {"charges": "+1/0", "rests_on": "a hydrogen-like model with r²SCAN's band mass", "above_valence_band_eV": 1.57, "below_conduction_band_eV": 0.02, "kind": "shallow donor"}]}}, "DD-RSH-CAM": {"method": {"name": "DD-RSH-CAM supercell at one k-point, with the atoms relaxed from where r²SCAN+rVV10 left them after a search in PBEsol, and corrected for its size, with r²SCAN+rVV10's changes of energy in a larger supercell of 96 atoms at four k-points", "program": "Our DFT code, after the semilocal runs in VASP 6.6.1, with our own scripts for the search, the relaxations and the size correction", "known_error": "As it's run here, against 16 measured levels of s and p elements on a site (13 in Si or Ge), this method was 0.10 eV off on average, or 10% of the gap (42% at worst), and mostly too high, where guessing mid-gap is 31% off. That passed our mark. It gave no value for 2 more. The tests of the method as it's run here weren't blind: the calculation, and our rules for which values count, were refined after results on those cases had been seen, though nothing was fitted to them."}, "values": {"host_band_gap_eV": 2.1, "stable_charges": [3, 2, 1, 0], "further_charges_may_be_stable": true, "transition_levels": [{"charges": "+3/+2", "above_valence_band_eV": 0.21, "below_conduction_band_eV": 1.9}, {"charges": "+2/+1", "above_valence_band_eV": 0.56, "below_conduction_band_eV": 1.54}, {"charges": "+1/0", "rests_on": "a hydrogen-like model with r²SCAN's band mass", "above_valence_band_eV": 2.09, "below_conduction_band_eV": 0.02, "kind": "shallow donor"}], "capture_of_a_carrier": {"check_of_the_relaxation_energy": {"method": "r²SCAN+rVV10 in VASP, on its own structures, corrected for each cell's size", "in_the_first_supercell_at_one_k_point_eV": 0.29, "in_96_atoms_with_four_k_points_eV": 0.33}, "charge_before": 2, "captures": "electron", "zero_phonon_line_eV": 1.54, "relaxation_energy_eV": 0.37, "mean_phonon_energy_meV": 23, "huang_rhys_factor": 16.6, "classical_barrier_to_nonradiative_capture_eV": 0.91, "emission_peak_if_radiative_eV": 1.17, "emission_width_at_300_K_eV": 0.34}}}}, "formation_energy_from_the_elements_in_mid_gap": {"about": "The guest comes from its element at 0 K, and any atom that it replaces returns to its own, so no compound limits their chemical potentials. The Fermi level is in the middle of HSE06's gap, and each method has its own lowest charge there. The elements have r²SCAN's structures and magnetic orders in each method, but for weak moments and moves worth under 0.05 eV, and any change that r²SCAN found in a larger supercell is added in each. Unless it's noted otherwise, the r²SCAN and rev-vdW-DF2 values are VASP's, shifted by our DFT code's difference from it on single points in r²SCAN. The HSE06 value comes from the same code and supercells as its levels, with no dispersion forces. The rev-vdW-DF2 value comes from single points in VASP on r²SCAN's structures and spins, at each charge within 0.5 eV of the lowest in r²SCAN. HSE06's and rev-vdW-DF2's formation energies haven't been checked against measurements.", "r²SCAN+rVV10": {"program": "VASP, shifted towards our DFT code", "charge": 1, "energy_eV": 1.77}, "HSE06": {"program": "our DFT code", "charge": 1, "energy_eV": 1.87, "by_charge_with_fermi_level_at_valence_band_top_eV": {"+2": 0.82, "+1": 1.08}}, "rev-vdW-DF2": {"program": "VASP, shifted towards our DFT code", "charge": 1, "energy_eV": 1.41}, "agreement": {"on_the_sign": "they agree", "spread_eV": 0.46, "spread_as_percent_of_the_mean_size": 27}}, "explaining_quantities": {"about": "These are for the first supercell, and the charges that came out stable, except those whose energy is only an estimate. Each functional relaxes from the last one's structure, and stops once it's predicted to gain under 8 meV more (16 in r²SCAN, after its first step), so distances may be a few hundredths of an Å off its own minimum, or still the last one's. One k-point can split bonds that should be equal, by as much as 6% for a soft centre in a narrow gap, and so a splitting of that size doesn't show a real distortion. A guest's move off its site may be false too. Orbitals are Kohn–Sham ones at the supercell's one k-point, which misses the band edges, and count from that functional's own valence-band top with no correction for the cell's charge, so they aren't transition levels. The nearest atoms needn't all be bonded.", "host_band_edges_on_r²SCAN+rVV10's_structure_with_the_mean_potentials_aligned": {"r²SCAN+rVV10": {"valence_band_top_eV": 0.0, "conduction_band_bottom_eV": 1.07}, "HSE06": {"valence_band_top_eV": -0.29, "conduction_band_bottom_eV": 1.3}}, "host_static_permittivity_in_r²SCAN_principal_values": [9.4, 9.4, 9.9], "r²SCAN+rVV10": {"moments_and_shares": "within VASP's atomic spheres", "nearest_atoms_of_the_replaced_atom_Å": {"Se": [2.64, 2.64, 2.64, 2.65]}, "by_charge": {"+2": {"no_atom_moved_in_this_functional": true, "nearest_atoms_Å": {"Se": [2.67, 2.67, 2.67, 2.68]}, "guest_off_its_site_Å": 0.01, "largest_move_of_a_host_atom_Å": 0.12, "the_cell's_moment_μB": 1, "moment_on_the_guest_μB": 0.09, "highest_filled_orbital": {"eV": -0.02, "percent_on_the_guest": 17}, "lowest_empty_orbital": {"eV": 0.43, "percent_on_the_guest": 18}}, "+1": {"no_atom_moved_in_this_functional": true, "nearest_atoms_Å": {"Se": [2.75, 2.76, 2.77, 2.78]}, "guest_off_its_site_Å": 0.04, "largest_move_of_a_host_atom_Å": 0.17, "the_cell's_moment_μB": 0, "highest_filled_orbital": {"eV": 0.22, "percent_on_the_guest": 16}, "lowest_empty_orbital": {"eV": 2.08, "percent_on_the_guest": 14}}}}, "HSE06": {"moments_and_shares": "Hirshfeld's and Voronoi's, in our DFT code", "nearest_atoms_of_the_replaced_atom_Å": {"Se": [2.64, 2.64, 2.64, 2.65]}, "by_charge": {"+2": {"nearest_atoms_Å": {"Se": [2.63, 2.63, 2.64, 2.64]}, "guest_off_its_site_Å": 0.01, "largest_move_of_a_host_atom_Å": 0.12, "the_cell's_moment_μB": 1, "moment_on_the_guest_μB": 0.1, "highest_filled_orbital": {"eV": 0.28, "percent_on_the_guest": 15}, "lowest_empty_orbital": {"eV": 1.1, "percent_on_the_guest": 15}}, "+1": {"nearest_atoms_Å": {"Se": [2.72, 2.73, 2.75, 2.76]}, "guest_off_its_site_Å": 0.04, "largest_move_of_a_host_atom_Å": 0.15, "the_cell's_moment_μB": 0, "highest_filled_orbital": {"eV": 0.42, "percent_on_the_guest": 13}, "lowest_empty_orbital": {"eV": 2.62, "percent_on_the_guest": 12}}}}, "DD-RSH-CAM": {"moments_and_shares": "Hirshfeld's and Voronoi's, in our DFT code", "nearest_atoms_of_the_replaced_atom_Å": {"Se": [2.64, 2.64, 2.64, 2.65]}, "by_charge": {"+3": {"nearest_atoms_Å": {"Se": [2.5, 2.5, 2.5, 2.51]}, "guest_off_its_site_Å": 0.02, "largest_move_of_a_host_atom_Å": 0.17, "the_cell's_moment_μB": 0, "highest_filled_orbital": {"eV": -0.37, "percent_on_the_guest": 0}, "lowest_empty_orbital": {"eV": 1.7, "percent_on_the_guest": 17}}, "+2": {"nearest_atoms_Å": {"Se": [2.64, 2.64, 2.64, 2.65]}, "guest_off_its_site_Å": 0.01, "largest_move_of_a_host_atom_Å": 0.12, "the_cell's_moment_μB": 1, "moment_on_the_guest_μB": 0.1, "highest_filled_orbital": {"eV": 0.34, "percent_on_the_guest": 15}, "lowest_empty_orbital": {"eV": 1.55, "percent_on_the_guest": 15}}, "+1": {"nearest_atoms_Å": {"Se": [2.71, 2.72, 2.73, 2.75]}, "guest_off_its_site_Å": 0.04, "largest_move_of_a_host_atom_Å": 0.13, "the_cell's_moment_μB": 0, "highest_filled_orbital": {"eV": 0.55, "percent_on_the_guest": 14}, "lowest_empty_orbital": {"eV": 3.14, "percent_on_the_guest": 14}}}}}, "structure": {"host": {"relaxed_in": "r²SCAN+rVV10", "relaxed_by": "our DFT code", "cell": {"a": 4.316, "c": 7.043}, "sites": [["Cd", "2b", "1/3", "2/3", 0], ["Se", "2b", "1/3", "2/3", 0.3757]], "starting_structure": "a measured one from the Crystallography Open Database"}, "defect_in_r²SCAN+rVV10": {"supercell_vectors_Å": [[8.633, 0.0, -7.043], [-4.316, 7.476, -7.043], [4.316, 7.476, 7.043]], "the_16_nearest_atoms_from_the_guest_by_charge_Å": {"+2": [["Se", -2.18, -1.26, -0.88], ["Se", 2.18, -1.27, -0.88], ["Se", 0.01, 2.52, -0.88], ["Se", 0.03, 0.01, 2.68], ["Cd", -2.21, -1.28, 3.53], ["Cd", -2.14, -1.22, -3.61], ["Cd", 0.0, 2.6, 3.53], ["Cd", 4.39, 0.05, 0.03], ["Cd", 0.03, 2.49, -3.61], ["Cd", 2.16, -1.25, -3.61], ["Cd", 2.27, -1.28, 3.53], ["Cd", -2.24, 3.78, 0.03], ["Cd", 2.24, 3.78, 0.05], ["Cd", -4.4, 0.06, 0.05], ["Cd", -2.15, -3.83, 0.03], ["Cd", 2.16, -3.84, 0.05]], "+1": [["Se", 2.27, -1.26, -0.91], ["Se", 0.05, 2.6, -0.94], ["Se", -2.25, -1.31, -0.95], ["Se", 0.06, 0.01, 2.78], ["Cd", -2.15, -1.26, 3.55], ["Cd", -2.16, 3.78, 0.02], ["Cd", -4.36, 0.03, 0.0], ["Cd", -2.15, -3.8, 0.03], ["Cd", 2.2, -3.78, 0.0], ["Cd", -2.14, -1.24, -3.61], ["Cd", 0.04, 2.57, 3.55], ["Cd", 2.21, -1.23, -3.59], ["Cd", 2.25, 3.78, 0.01], ["Cd", 4.4, 0.04, 0.04], ["Se", 0.04, 0.01, -4.4], ["Cd", 0.05, 2.52, -3.61]]}}}, "notes": {"on all the methods": ["Charges from +3 to +1 were calculated, in a supercell of 48 atoms whose images lie 11.1 Å apart. There, at one mean-value k-point, away from Γ, VASP relaxed 24 defect structures with PBEsol, and then, with r²SCAN+rVV10, the best at each charge that the defect held. A relaxation stops, often at its first step in the second functional, once it is predicted to gain under 4 meV more in the first or 8 meV in the second (16 after its first step), and that gain is counted. One that runs out of steps may have up to 50 meV left. The size correction (after Kumagai and Oba) uses a static permittivity of 9.4 to 10.0 by axis. Of the structures in PBEsol, 12 began from random distortions, at charges of +3, +2 and +1. Where PBEsol left other forms near the best there, the lowest few were relaxed in r²SCAN+rVV10 too. That stage found no clearly lower state that is counted.", "Only the nearest neighbours are listed, so longer bonds may be left out.", "Every value leaves out spin–orbit coupling, which in r²SCAN+rVV10 narrows the host's gap by 0.12 eV (11%).", "The host was relaxed with its symmetry kept. On a coarser k-mesh that both codes took, VASP's gap with the supercell's PAW files differs from our DFT code's in HSE06 by −0.005 eV (−0.3%), and in DD-RSH-CAM by +0.011 eV (+0.5%).", "DD-RSH-CAM's share of exact exchange comes from the electronic permittivity in r²SCAN, and wasn't made self-consistent. Fitted to the screening in the random-phase approximation on r²SCAN's bands, its inverse range is 1.19 Å⁻¹.", "The search can still miss a lower structure. In 91 settled defects of a random sample, twelve further random starting structures at each charge that they held lowered the least energy at some Fermi level by over 0.1 eV in 11, in r²SCAN's first supercell. The median of those falls was 0.4 eV (17% of the gap), and the largest 1.9 eV. Counting unstable charges too, 27 of 424 states fell by over 0.1 eV. This record's values include no such further random structures.", "To scale any error here, 0.1 eV is 6.3% of this crystal's gap in HSE06. The tests and other runs of ours that the methods' notes cite mostly used earlier builds of the programs."], "on r²SCAN+rVV10": ["Aligned by the mean electrostatic potential, HSE06's valence-band top lies 0.29 eV below r²SCAN+rVV10's, and its conduction-band bottom 0.22 eV above r²SCAN+rVV10's, whose gap is 1.07 eV with the supercell's settings. Unless it is said below, a deep level stays put while those edges move, so its depth changes by that edge's shift.", "With r²SCAN+rVV10, VASP also relaxed the states that are stable or nearly so in a larger supercell, of 96 atoms whose images lie 14.1 Å apart, and corrected them likewise. That changed their energies by +0.07 eV at +3, +0.01 eV at +2 and −0.01 eV at +1. In that cell they and the perfect crystal were last relaxed with four k-points in place of one, which by itself changed their energies by up to 0.01 eV. The results include those changes, while the structures and the relaxation that follows a capture are the first cell's. Any other charge takes the change of the nearest one that was repeated. Counting from the valence-band top, the first cell alone gave (+2/+1) at 0.20 eV; (+1/0) shallow, about 0.017 eV from the conduction-band bottom by a hydrogen-like model.", "The level (+1/0) is shallow: no supercell had that charge, and a hydrogen-like model with a calculated band mass of 0.11 free-electron masses binds it by roughly 0.017 eV.", "At a charge of +2, with one unpaired electron and 86% of the atoms' spin on four Se and one Sb, it has 4 Se at 2.67 Å, where Cd had 4 Se at 2.64 Å. At a charge of +1, it has 4 Se at 2.75 to 2.78 Å, where Cd had 4 Se at 2.64 Å.", "Of that relaxation, 0.08 eV is the correction for the cell's size, mostly for the ions' polarisation beyond it. The motion and its forces are only those within the cell. By the forces that set off that motion, the phonons' mean energy is 22 meV, and so the Huang–Rhys factor is 13. That makes the band 0.18 eV wide at half its height in the cold, and 0.29 eV at 300 K. The two states' parabolas cross 1.1 eV up, which is the classical barrier to capture without light. Any error in HSE06's gap passes into these energies. Stiff modes rule the phonons' mean energy, so the Huang–Rhys factor is a lower bound. In our tests of an earlier version of this method in GaN, emission peaks were 0.15 to 0.9 eV too low, or 4 to 26% of its gap.", "No run was made at a charge of 0, so a deeper state there isn't ruled out. No run was made at a negative charge, since the search stops where PBEsol shows no level of the defect's own for more electrons, so such a state isn't ruled out. That near the valence-band top, and at so high a charge, (+2/+1) may not lie in the gap at all, given the error of the correction for the cell's size. No search was made for a distortion that traps its electron on the host's atoms, and one so light is taken to stay free.", "With the Fermi level less than 0.09 eV above the valence-band top its energy is below zero, so it would form until it had pushed the Fermi level back.", "At a charge of +3, where it isn't stable, the last carriers may be the band's own, which only so small a cell holds near the defect. The size correction reaches 1.9 eV in the first supercell, so the energy at a charge of +3 is less sure. The level (+2/+1) lies inside r²SCAN's own valence band, and would leave the gap if it moved with that edge to HSE06's.", "The chemical potentials rest on energies at 0 K in r²SCAN+rVV10, by our DFT code, of the elements, the host and any competing phases, each relaxed within its symmetry and searched for lower magnetic states in small cells. Those phases were picked from lists of known and predicted crystals by earlier calculations and learned potentials' estimates, so one may have been missed. Unmeasured cells that seem to be only the host with a little of the guest weren't counted."], "on HSE06": ["Our DFT code then relaxed the perfect cell and three of the defect's structures in HSE06, on the same lattice but without dispersion forces. The perfect cell's atoms hardly moved. The valence-band top and the gap of 1.58 eV are HSE06's by our DFT code for the crystal's own cell, whose atoms were relaxed likewise, but on a k-mesh and with its symmetry kept. That hardly changed the gap.", "At each structure's end our DFT code searched for a lower electronic state, with the net spin free. The atoms were held in that search, so it can miss a state that is lower only once they have moved. For the states that count it found none more than 0.03 eV lower.", "With r²SCAN+rVV10, VASP also relaxed the states that are stable or nearly so in a larger supercell, of 96 atoms whose images lie 14.1 Å apart, and corrected them likewise. That changed their energies by +0.07 eV at +3, +0.01 eV at +2 and −0.01 eV at +1. In that cell they and the perfect crystal were last relaxed with four k-points in place of one, which by itself changed their energies by up to 0.01 eV. HSE06 wasn't run in that cell, and its energies at those charges are given the same changes. Any other charge takes the change of the nearest one that was repeated.", "No negative state was found to be stable in the gap.", "Counting from the valence-band top, the study from r²SCAN+rVV10's energies, in the same gap, has (+2/+1) at 0.18 eV; (+1/0) shallow, about 0.017 eV from the conduction-band bottom by a hydrogen-like model.", "At a charge of +2, with one unpaired electron and 81% of the atoms' spin on four Se and one Sb, it has 4 Se at 2.64 Å, where Cd had 4 Se at 2.64 Å. At a charge of +1, it has 4 Se at 2.72 to 2.76 Å, where Cd had 4 Se at 2.64 Å.", "The defect's own relaxation in HSE06 gained 0.01 eV at +3, 0.01 eV at +2 and 0.01 eV at +1.", "The atoms then move, by 2.9 amu^½ Å in mass-weighted distance, and give 0.40 eV to phonons, so the emission peaks at 0.93 eV. Of that relaxation, 0.08 eV is the correction for the cell's size, mostly for the ions' polarisation beyond it. The motion and its forces are only those within the cell. By the forces that set off that motion, the phonons' mean energy is 23 meV, and so the Huang–Rhys factor is 18. That makes the band 0.23 eV wide at half its height in the cold, and 0.35 eV at 300 K. The two states' parabolas cross 0.53 eV up, which is the classical barrier to capture without light. Any error in HSE06's gap passes into these energies. Stiff modes rule the phonons' mean energy, so the Huang–Rhys factor is a lower bound. This hybrid's light, as it's calculated here, wasn't checked against measurement.", "No run was made at a charge of 0, so a deeper state there isn't ruled out. No run was made at a negative charge, since the search stops where PBEsol shows no level of the defect's own for more electrons, so such a state isn't ruled out. That near the valence-band top, and at so high a charge, (+2/+1) may not lie in the gap at all, given the error of the correction for the cell's size. No search was made for a distortion that traps its electron on the host's atoms, and one so light is taken to stay free.", "A shallow level's depth isn't the hybrid's own, since the model takes the mass and permittivity that the study in r²SCAN used."], "on DD-RSH-CAM": ["Our DFT code then relaxed the perfect cell and three of the defect's structures in DD-RSH-CAM, on the same lattice but without dispersion forces. The perfect cell's atoms hardly moved. The valence-band top and the gap of 2.10 eV are DD-RSH-CAM's by our DFT code for the crystal's own cell, whose atoms were relaxed likewise, but on a k-mesh and with its symmetry kept. That hardly changed the gap. DD-RSH-CAM's share of exact exchange falls from 100% at short range to 16% at long range, which is the inverse of the crystal's electronic permittivity, and is half way between at 0.4 Å.", "At each structure's end our DFT code searched for a lower electronic state, with the net spin free. The atoms were held in that search, so it can miss a state that is lower only once they have moved. For the states that count it found none more than 0.03 eV lower.", "With r²SCAN+rVV10, VASP also relaxed the states that are stable or nearly so in a larger supercell, of 96 atoms whose images lie 14.1 Å apart, and corrected them likewise. That changed their energies by +0.07 eV at +3, +0.01 eV at +2 and −0.01 eV at +1. In that cell they and the perfect crystal were last relaxed with four k-points in place of one, which by itself changed their energies by up to 0.01 eV. DD-RSH-CAM wasn't run in that cell, and its energies at those charges are given the same changes. Any other charge takes the change of the nearest one that was repeated.", "As the Fermi level rises through the gap, the defect's charge goes from +3 to +2, then +1, then 0. (+3/+2) lies 0.21 eV above the valence-band top and 1.90 eV below the conduction-band bottom. (+2/+1) lies 0.56 eV above the valence-band top and 1.54 eV below the conduction-band bottom. (+1/0) is shallow: no supercell had that charge, and a hydrogen-like model with a calculated band mass of 0.11 free-electron masses binds it by roughly 0.017 eV. No negative state was found to be stable in the gap.", "Counting from the valence-band top, the study from r²SCAN+rVV10's energies, in HSE06's gap of 1.6 eV, has (+2/+1) at 0.18 eV; (+1/0) shallow, about 0.017 eV from the conduction-band bottom by a hydrogen-like model.", "At a charge of +3, it has 4 Se at 2.50 Å, where Cd had 4 Se at 2.64 Å. At a charge of +2, with one unpaired electron and 82% of the atoms' spin on four Se and one Sb, it has 4 Se at 2.64 Å, where Cd had 4 Se at 2.64 Å. At a charge of +1, it has 4 Se at 2.71 to 2.75 Å, where Cd had 4 Se at 2.64 Å.", "The defect's own relaxation in DD-RSH-CAM gained 0.02 eV at +3, 0.02 eV at +2 and 0.01 eV at +1.", "At a charge of +2 the defect can capture an electron from the conduction-band bottom, which frees 1.54 eV. The atoms then move, by 2.8 amu^½ Å in mass-weighted distance, and give 0.37 eV to phonons, so the emission peaks at 1.17 eV. Of that relaxation, 0.08 eV is the correction for the cell's size, mostly for the ions' polarisation beyond it. The motion and its forces are only those within the cell. By the forces that set off that motion, the phonons' mean energy is 23 meV, and so the Huang–Rhys factor is 17. That makes the band 0.22 eV wide at half its height in the cold, and 0.34 eV at 300 K. The two states' parabolas cross 0.91 eV up, which is the classical barrier to capture without light. Any error in DD-RSH-CAM's gap passes into these energies. Stiff modes rule the phonons' mean energy, so the Huang–Rhys factor is a lower bound. This hybrid's light, as it's calculated here, wasn't checked against measurement.", "No run was made at a charge of 0, so a deeper state there isn't ruled out. No run was made at a negative charge, since the search stops where PBEsol shows no level of the defect's own for more electrons, so such a state isn't ruled out. That near the valence-band top, and at so high a charge, (+3/+2) may not lie in the gap at all, given the error of the correction for the cell's size. No search was made for a distortion that traps its electron on the host's atoms, and one so light is taken to stay free.", "A shallow level's depth isn't the hybrid's own, since the model takes the mass and permittivity that the study in r²SCAN used."]}, "run_times": ["HSE06 single point, with a search for lower states, in our DFT code, 2 runs (48 atoms): 81 to 189 s each on 8 vCPUs (AMD EPYC).", "HSE06 relaxation, with a search for lower states, in our DFT code, 4 runs (48 atoms): 92 to 1,303 s each on 8 vCPUs (AMD EPYC, Intel Xeon).", "HSE06 band edges of the host in our DFT code (4 atoms): 6 s on 16 vCPUs (AMD EPYC).", "HSE06 relaxation of the host's own cell in our DFT code (4 atoms): 55 s on 8 vCPUs (Intel Xeon).", "DD-RSH-CAM single point, with a search for lower states, in our DFT code, 2 runs (48 atoms): 152 to 236 s each on 8 vCPUs (AMD EPYC, Intel Xeon).", "DD-RSH-CAM relaxation, with a search for lower states, in our DFT code, 4 runs (48 atoms): 107 to 1,046 s each on 8 vCPUs (AMD EPYC, Intel Xeon).", "DD-RSH-CAM band edges of the host in our DFT code (4 atoms): 9 s on 16 vCPUs (AMD EPYC).", "DD-RSH-CAM relaxation of the host's own cell in our DFT code (4 atoms): 51 s on 8 vCPUs (Intel Xeon).", "HSE06 single point of a reference in our DFT code, 2 runs (2 atoms): 17 to 18 s each on 8 vCPUs (AMD EPYC).", "r²SCAN+rVV10 single point, with a search for lower states, in our DFT code, 3 runs (48 atoms): 43 to 137 s each on 8 vCPUs (AMD EPYC).", "r²SCAN+rVV10 single point of a reference in our DFT code, 2 runs (2 atoms): 4 to 10 s each on 8 vCPUs (AMD EPYC).", "G₀W₀ of the host in our DFT code (4 atoms): 16 s on 16 vCPUs (AMD EPYC).", "G₀W₀ of a doped supercell in our DFT code (48 atoms): 500 s on 16 vCPUs (Intel Xeon)."]}